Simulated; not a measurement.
{"formula": "ZnTe", "space_group": "F-43m", "property": "phonon spectrum", "method": {"name": "harmonic phonons by finite displacements in r²SCAN+rVV10", "program": "The DFT code for the forces and phonopy 4.13 for the interpolation, with our own scripts for the force constants and sums", "known_error": "In our tests of r²SCAN on insulators without moments, the highest optical frequency at Γ, without any longitudinal shift, was typically 1.3% from the measured one (91 crystals) and the entropy at 298 K 1.2% (62), with nine in ten within about 6 and 4%, but one soft polar mode was 30% too low."}, "notes": ["The force constants are from frozen waves at 11 distinct wavevectors, on a superlattice that is at least 21 Å across.", "The LO–TO splitting is from Born charges and ε∞ found by perturbation theory with r²SCAN.", "The optical frequencies at Γ are without the shift of the longitudinal modes.", "The sums over the modes are given whether or not the crystal survives to each temperature, and leave out anharmonicity and thermal expansion.", "An instability between the calculated wavevectors could be missed, as could a weak one to a uniform strain.", "The Debye temperature is that of a Debye spectrum with the same mean frequency, and can lie far from the usual one, which rests on the sound waves.", "The dispersion's lines are in the reciprocal axes of the conventional cell, and run from Γ up to the wave that doubles the primitive cell. A point with * is interpolated, which is least sure for the lowest branches, and can make a real mode imaginary. At ζ = 0 the longitudinal modes have their shift for that direction.", "The values leave out spin–orbit coupling.", "The remaining notes are on the crystal's structure and ground state.", "The gap in r²SCAN+rVV10 is typically 20 to 30% too narrow, by our tests.", "With spin–orbit coupling a gap in r²SCAN+rVV10 is usually too narrow, so it needn't be nearer the real one than the gap without."], "values": {"has_imaginary_modes": false, "highest_frequency_cm-1": 208, "optical_frequencies_at_gamma_cm-1": [181, 181, 181], "highest_longitudinal_frequency_at_gamma_cm-1": 208, "frequencies_at_zone_boundary_cm-1": {"L": [42, 42, 139, 180, 180, 180], "X": [55, 55, 146, 178, 178, 183]}, "dispersion_cm-1": {"(ζ, 0, 0)": {"ζ = 0": [0, 0, 0, 181, 181, 208], "ζ = 1/4*": [30, 30, 48, 180, 180, 204], "ζ = 1/2": [49, 49, 93, 177, 177, 201], "ζ = 3/4*": [55, 55, 129, 178, 178, 190], "ζ = 1": [55, 55, 146, 178, 178, 183]}, "(ζ, ζ, 0)": {"ζ = 0": [0, 0, 0, 181, 181, 208], "ζ = 1/4": [30, 44, 70, 179, 180, 202], "ζ = 1/2": [50, 72, 114, 175, 178, 190], "ζ = 3/4": [56, 77, 136, 170, 177, 186], "ζ = 1": [55, 55, 146, 178, 178, 183]}, "(ζ, ζ, ζ)": {"ζ = 0": [0, 0, 0, 181, 181, 208], "ζ = 1/8*": [22, 22, 48, 181, 181, 204], "ζ = 1/4*": [36, 36, 90, 180, 180, 196], "ζ = 3/8*": [41, 41, 124, 180, 180, 186], "ζ = 1/2": [42, 42, 139, 180, 180, 180]}}, "density_of_states": {"bin_width_cm-1": 20, "percent_of_modes": [0, 3, 18, 13, 2, 4, 10, 0, 32, 16, 1]}, "mean_frequency_cm-1": 129, "mean_frequency_by_element_cm-1": {"Zn": 140, "Te": 117}, "debye_temperature_of_the_mean_frequency_K": 247, "widest_gap_cm-1": 19, "branch_groups": [{"branches": 3, "range_cm-1": [0, 146], "kinetic_energy_percent": {"Te": 64, "Zn": 36}}, {"branches": 3, "range_cm-1": [165, 208], "kinetic_energy_percent": {"Zn": 64, "Te": 36}}], "zero_point_energy_meV_per_atom": 24.0, "vibrational_free_energy_meV_per_atom": {"50 K": 23, "100 K": 17, "200 K": -9, "298 K": -45, "600 K": -202, "1000 K": -470}, "vibrational_entropy_J_per_K_mol_atoms": {"50 K": 6.6, "100 K": 16.6, "200 K": 31.2, "298 K": 40.6, "600 K": 57.7, "1000 K": 70.3}, "isochoric_heat_capacity_J_per_K_mol_atoms": {"50 K": 10.3, "100 K": 18.4, "200 K": 23.0, "298 K": 24.0, "600 K": 24.7, "1000 K": 24.9}, "isochoric_specific_heat_at_298_K_J_per_g_K": 0.249, "mean_on_site_force_constant_N_per_m": {"Zn": 88, "Te": 127}, "rms_displacement_along_one_axis_at_298_K_Å": {"Zn": 0.122, "Te": 0.104}, "rms_displacement_along_one_axis_at_0_K_Å": {"Zn": 0.05, "Te": 0.039}}, "measured": ["The measured heat capacity is 24.76 J/(K·mol of atoms), at 298.15 K, by adiabatic calorimetry (Gavrichev et al., The Journal of Chemical Thermodynamics, 2002).", "The measured standard entropy is 40.97 J/(K·mol of atoms), at 298.15 K, by adiabatic calorimetry (Gavrichev et al., The Journal of Chemical Thermodynamics, 2002).", "The measured highest zone-centre phonon that isn't an LO mode is 177 cm⁻¹, at room temperature, by inelastic neutron scattering, on a composite of 16 twinned crystals (Vagelatos et al., The Journal of Chemical Physics, 1974).", "A measured heat capacity is at constant pressure, and so tends to lie above one at constant volume. It also includes any share of the spins and of the conduction electrons.", "A measured entropy includes any share of the spins and of the conduction electrons, and what expansion adds, which a value at a fixed volume leaves out.", "A measured frequency includes anharmonicity, which a harmonic one leaves out, and a mode that the measurement doesn't see can lie higher.", "Measured: Debye temperature 215 K (zinc blende, effective value from Lamb-Mössbauer factor, 67Zn Mössbauer recoil-free fraction).", "Measured: Debye temperature 222 K.", "Measured: Debye temperature 223 K (zincblende, from elastic constants, low-temperature limit).", "Measured: heat capacity 11.9 cal/(mol K).", "Measured: heat capacity 51 J/(mol K) (cubic, 300 K).", "Measured: heat capacity 51 J/(mol K) (sphalerite, 298 K).", "Measured: highest zone-centre phonon 177 cm⁻¹ (zinc blende, single crystal, 300 K, off-resonance Raman).", "Measured: highest zone-centre phonon 176.8 cm⁻¹ (inelastic neutron scattering at room temperature).", "Measured: standard entropy 77.8 J/(mol K), or 38.9 J/(K·mol of atoms) (zincblende, 298 K).", "Measured: standard entropy 77.8 J/(mol K) (zincblende, 298 K).", "Measured: zone-centre LO phonon 210 cm⁻¹ (zincblende, 298 K).", "Measured: zone-centre LO phonon 206 cm⁻¹ (zincblende, single crystal, 298 K, Raman scattering).", "Measured: zone-centre LO phonon 25.5 meV (300 K)."], "structure": {"cell": {"a": 6.082}, "sites": [["Zn", "4a", 0, 0, 0], ["Te", "4c", 0.25, 0.25, 0.25]], "relaxed_in": "r²SCAN+rVV10", "starting_structure": "a calculated one from the Materials Project"}, "ground_state": {"method": "r²SCAN+rVV10", "program": "dft", "energy_above_hull_meV_per_atom": 0, "magnetic_order": "none"}, "notes_on_the_results": {"notes": ["The zone's boundary is listed only where a wave doubles the cell. The softest mode there has 62% of its kinetic energy on Te and 38% on Zn, and moves the atoms mostly across the wavevector. Zn moves furthest.", "The remaining notes are on the crystal's structure and ground state.", "The crystal's relaxation began in space group P3_1 with 6 atoms in the primitive cell, and ended within 0.03 Å of the higher symmetry of space group F-43m."]}, "run_times": {"this_property": ["r²SCAN+rVV10 single point, 6 runs: from 7 s (2 atoms, 8×8×8 k-mesh) to 21 s (4 atoms, 256 k-points) on 4 vCPUs (AMD EPYC), summing to 94 s.", "r²SCAN+rVV10 single point, 18 runs: from 8 s (8 atoms, 128 k-points) to 33 s (16 atoms, 64 k-points) on 16 vCPUs (AMD EPYC), summing to 5.4 min.", "r²SCAN DFPT permittivity and Born charges with their ground state (2 atoms, 7×7×7 k-mesh, further k-points of its own for the field's response): 13 s on 4 vCPUs (AMD EPYC).", "phonopy, phonon spectrum and thermal properties from given force constants (2 atoms): 2 s on 4 vCPUs (AMD EPYC).", "phonopy, phonon density of states from given force constants (2 atoms): 1 s on 4 vCPUs (AMD EPYC).", "phonopy, phonon dispersion from given force constants (2 atoms): 1 s on 4 vCPUs (AMD EPYC).", "Together these used 94 vCPU-minutes."]}}